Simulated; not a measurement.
{"formula": "Sr2SmCu2TaO8", "space_group": "P4/mmm", "property": "altermagnetism and spin splitting", "method": {"name": "r²SCAN+U (U = 3 eV on Cu)", "program": "our DFT code", "known_error": "Its classing of a given order agreed with a second analysis for all 137 antiferromagnets in our tests, so it is as sure as the calculated order and structure."}, "notes": ["The class leaves out the moments of the 4f electrons that are held in the core, and so holds only while those have no order of their own.", "The values leave out spin–orbit coupling.", "The remaining notes are on the crystal's structure and ground state.", "A real form can lie above another if it is made at high pressure or temperature. DFT can also misrank two forms, as r²SCAN puts rutile above anatase, and hcp Co above bcc.", "Sm is calculated as trivalent, with its 4f electrons held in the core, so their moment and levels are left out. Its PAW file is pslibrary's, regenerated with an added f projector that was set by agreement with VASP.", "Sm's empty 4f level may really lie below the conduction band, and narrow the gap.", "VASP's runs for spin–orbit coupling didn't start from the ground state's filling of the orbitals, and with a U they may have ended in others.", "In our tests on ten oxides and oxychlorides of divalent Cu, the gap in r²SCAN with a U missed measured ones by 0.4 eV on average, and was from 1.0 too narrow to 0.4 too wide.", "The ground state's values with spin–orbit coupling are our DFT code's without it, plus the changes that VASP finds in r²SCAN+U, since our DFT code can't add it with our PAW files that hold 4f electrons in the core.", "r²SCAN+U can choose the wrong magnetic order, or give one to a crystal that really has none."], "caution": "The crystal's structure or ground state is in some doubt; see the notes after the results.", "structure": {"cell": {"a": 3.91, "c": 11.632}, "sites": [["Sr", "2g", 0, 0, 0.2995], ["Sm", "1a", 0, 0, 0], ["Cu", "2h", 0.5, 0.5, 0.143], ["Ta", "1d", 0.5, 0.5, 0.5], ["O", "2e", 0, 0.5, 0.5], ["O", "2h", 0.5, 0.5, 0.3314], ["O", "4i", 0, 0.5, 0.1283]], "relaxed_in": "r²SCAN+U (U = 3 eV on Cu)", "starting_structure": "a calculated one from the Materials Project"}, "values": {"is_altermagnet_without_4f_moments": false, "largest_spin_moment_within_a_sphere_without_4f_moments_μB": 0.61}, "ground_state": {"method": "r²SCAN+U", "program": "our DFT code", "energy_above_hull_meV_per_atom": 19, "magnetic_order_without_4f_moments": "antiferromagnetic"}, "notes_on_the_results": {"notes": ["In the calculated order, spins are opposed in all of the Cu–Cu pairs at 3.33 Å and in all at 3.91 Å. The real crystal's pattern can be another.", "It isn't an altermagnet, since a translation takes one spin's atoms to the other's, which makes the two spins' bands the same at every k-point. None of the orders that were searched is one.", "The remaining notes are on the crystal's structure and ground state.", "The crystal lies 19 meV per atom above another structure of this formula, one from the Materials Project in space group I4/mcm."]}}